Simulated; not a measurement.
{"formula": "KTlCo2Cl6", "space_group": "C2/c", "property": "magnetic ground state among collinear orders", "method": {"name": "r²SCAN+U+rVV10 (U = 2.3 eV on Co)", "program": "dft", "known_error": "On oxides and halides with a U in our tests, it told rightly whether a magnet has a net moment or is an antiferromagnet in 158 of 184, missed measured ordered moments by 0.3 μB on average, and gave an order to 10 of 11 that really have none. Its competing phases and elements may have used any of our builds. Put on one zero, their energies agreed within 0.13 meV per atom in nine of ten, but about one magnetic run in fifty ended in another state."}, "notes": ["The moments are spins alone, and a site's is that within a sphere whose radius is about 0.4 of its atom's shortest bond.", "A label such as Cl1 counts that element's sites, in the structure's order.", "The values with spin–orbit coupling rest on a further run, with no atom moved and the spins started along c. All the others leave it out.", "In our tests on five chlorides and bromides, the gap in r²SCAN with a U was up to 1.5 eV too narrow."], "caution": "Some of these results are doubtful; see the notes after them.", "values": {"magnetic_order": "antiferromagnetic", "kind_of_order_is_decided_in_this_method": true, "net_moment_μB_per_formula_unit": 0.0, "site_moments_μB": {"Co": [2.57, -2.57], "Cl1": [0.04, -0.04], "Cl2": [0.05, -0.05]}, "with_spin_orbit": {"sizes_of_spin_moments_μB": {"Co": 2.57}}, "without_it_on_the_same_k_points": {"sizes_of_spin_moments_μB": {"Co": 2.57}}, "list_of_orders": [{"order": "the ground state's order (spins opposed in all of the Co–Co pairs at 4.15 Å, all at 5.25 Å and none at 5.97 Å)", "energy_meV_per_magnetic_atom": -10.1}, {"order": "spins opposed in all of the Co–Co pairs at 4.15 Å, none at 5.25 Å and all at 5.97 Å", "energy_meV_per_magnetic_atom": -10.0}, {"order": "spins opposed in all of the Co–Co pairs at 4.15 Å, all at 5.25 Å and 1/3 at 5.97 Å", "energy_meV_per_magnetic_atom": -10.0}, {"order": "spins opposed in all of the Co–Co pairs at 4.15 Å, none at 5.25 Å and 2/3 at 5.97 Å", "energy_meV_per_magnetic_atom": -9.9}, {"order": "parallel spins", "energy_meV_per_magnetic_atom": 0}]}, "structure": {"cell": {"a": 13.836, "b": 11.799, "c": 7.191, "beta": 104.99}, "sites": [["K", "4e", 0, 0.1045, 0.25], ["Tl", "4e", 0, 0.6847, 0.25], ["Co", "8f", 0.2146, 0.4119, 0.243], ["Cl", "8f", 0.1176, 0.0974, 0.6655], ["Cl", "8f", 0.1546, 0.2418, 0.1348], ["Cl", "8f", 0.1472, 0.4574, 0.5005]], "relaxed_in": "r²SCAN+U+rVV10 (U = 2.3 eV on Co)", "starting_structure": "a calculated one from the Alexandria database"}, "ground_state": {"method": "r²SCAN+U+rVV10", "program": "dft", "energy_above_hull_meV_per_atom": 65}, "notes_on_the_results": {"notes": ["By their coarse meshes of k-points, the list's energies can be several meV off.", "The crystal's relaxation moved far from the starting structure.", "Spins are opposed in all of the Co–Co pairs at 4.15 Å and in all at 5.23 Å. The spins form alternating (001) layers, 3.5 Å apart.", "This is the lowest state found from 16 collinear starts. The list's distances and energies, per Co, are from rougher runs with fewer k-points, on the structure relaxed from parallel spins. With the two compared states relaxed and with the full k-points, this state lies 10.4 meV per Co below parallel spins. The list leaves out further states, from −5.1 up.", "The electrons with a U may settle in several states, and this is the lowest that a search found in this cell."]}}